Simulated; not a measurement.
{"formula": "AuTcBr6", "space_group": "C2/m", "property": "band gap", "method": {"name": "HSE06, without phonons or spin–orbit coupling", "program": "dft", "known_error": "In our one test on a magnet of a 4d or 5d metal HSE06's gap was about 2 eV wider than the measured one, and in 44 magnetic insulators of 3d metals it missed by 0.7 eV on average."}, "notes": ["Whether the gap is direct is judged in the zone of the magnetic cell, which is 4 times as large as the crystal's primitive cell and folds its bands.", "Spin–orbit coupling, which is left out, may change this gap.", "The remaining notes are on the crystal's structure and ground state.", "r²SCAN+rVV10 can choose the wrong magnetic order, or give one to a crystal that really has none."], "caution": "The crystal's structure or ground state is in some doubt; see the notes after the results.", "structure": {"cell": {"a": 6.777, "b": 10.919, "c": 7.313, "beta": 122.96}, "sites": [["Au", "2a", 0, 0, 0], ["Tc", "2c", 0, 0, 0.5], ["Br", "4i", 0.4342, 0, 0.7158], ["Br", "8j", -0.0023, 0.1647, 0.253]], "relaxed_in": "r²SCAN+rVV10", "starting_structure": "a calculated one from the Alexandria database"}, "values": {"band_gap_eV": 1.24, "gap_type": "indirect", "least_direct_gap_eV": 1.31, "band_gap_with_spin_orbit_eV": null}, "ground_state": {"method": "r²SCAN+rVV10", "program": "dft", "energy_above_hull_meV_per_atom": 43, "band_gap_eV": 0.47, "band_gap_with_spin_orbit_eV": 0.46, "magnetic_order": "antiferromagnetic"}, "notes_on_the_results": {"notes": ["HSE06 with spin–orbit coupling isn't set up here for magnets. The change that the coupling makes in r²SCAN+rVV10 would leave a gap of 1.24 eV, but what it does to this partly filled shell there needn't hold in HSE06.", "The remaining notes are on the crystal's structure and ground state.", "In its magnetic order, a distortion shifts atoms by up to 0.01 Å, which is averaged out in the structure that is given."]}, "run_times": {"this_property": ["HSE06 single point with band energies (32 atoms, 12 k-points, bands at 7 k-points, spin-polarised): 3.6 min on 32 vCPUs (Intel Xeon)."]}}